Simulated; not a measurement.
{"formula": "Mg3Ag4", "space_group": "I4/mmm", "property": "electric field gradients and quadrupole couplings", "method": {"name": "r²SCAN", "program": "dft", "known_error": "In our tests on 74 crystals, 83 quadrupole couplings of various elements lay typically 10% from the measured ones, and within 25% four times in five, though small ones can be far off."}, "notes": ["The gradients are for atoms at rest. Vzz is the tensor's principal value of largest size. A coupling is the size of eQVzz/h, for the isotope's tabulated quadrupole moment Q (Stone, IAEA, INDC(NDS)-0833, 2021). A site's number counts its element's sites in the structure's order."], "caution": "Some of these results are doubtful; see the notes after them.", "structure": {"cell": {"a": 3.315, "c": 22.775}, "sites": [["Mg", "2a", 0, 0, 0], ["Mg", "4e", 0, 0, 0.1445], ["Ag", "4e", 0, 0, 0.2857], ["Ag", "4e", 0, 0, 0.4276]], "relaxed_in": "r²SCAN", "starting_structure": "a calculated one from the Alexandria database"}, "values": {"sites": {"Mg1": {"Vzz_1e21_V_per_m2": -0.01}, "Mg2": {"Vzz_1e21_V_per_m2": 0.15, "asymmetry": 0.0, "Vzz_axis": "along c", "isotope": "25Mg", "quadrupole_coupling_size_MHz": 0.73, "highest_NQR_line_MHz": 0.219}, "Ag1": {"Vzz_1e21_V_per_m2": -0.81, "asymmetry": 0.0}, "Ag2": {"Vzz_1e21_V_per_m2": null}}}, "ground_state": {"method": "r²SCAN", "program": "dft", "energy_above_hull_meV_per_atom": 9, "magnetic_order": "none"}, "notes_on_the_results": {"notes": ["In 10²¹ V/m², Vzz comes out as −0.74 (asymmetry 0.00) at Ag2. That isn't given as a value, since it changes much with the k-points.", "At Mg1, a coarser mesh of k-points changes the gradient by 303%.", "At Mg2, a coarser mesh of k-points changes the gradient by 17%.", "At Ag1, a coarser mesh of k-points may change the gradient by up to a quarter, or by 0.04 × 10²¹ V/m² where it is small.", "At Mg1 the asymmetry comes out as 0.00, with Vzz along c, and 25Mg's coupling and highest NQR line as 0.027 and 0.008 MHz. Only Vzz is given as a value, and it shows only that the gradient is near zero, since in a metal so small a one may be mostly the k-mesh's noise."]}, "run_times": {"this_property": ["r²SCAN single point with electric field gradients (7 atoms, 3,125 k-points): 9 s on 16 vCPUs (AMD EPYC).", "r²SCAN single point with electric field gradients (7 atoms, 1,600 k-points): 19 s on 4 vCPUs (AMD EPYC).", "Together these used 3.7 vCPU-minutes."]}}